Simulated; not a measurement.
{"formula": "RbLiGa2H8", "space_group": "R-3", "property": "spin–orbit splittings at the band edges", "method": {"name": "r²SCAN with spin–orbit coupling", "program": "dft", "known_error": "In our tests on 11 semiconductors with no atom heavier than tellurium, r²SCAN's split-off energies were typically 5% under the measured ones (in Carrier and Wei, arXiv:cond-mat/0403409), while its gaps are usually too narrow, and its spin splittings have had only one test against measurement (Sakano et al., arXiv:1205.3005)."}, "notes": ["The bands, and so the gap, were made self-consistent with spin–orbit coupling, with no atom moved.", "The crystal has an inversion, which with time reversal keeps every level twofold, so no band's spins are split.", "Coordinates of k are in the reciprocal axes of the conventional cell.", "The remaining notes are on the crystal's structure and ground state.", "The gap in r²SCAN is typically 20 to 30% too narrow, by our tests."], "structure": {"cell": {"a": 4.967, "c": 23.315}, "sites": [["Rb", "3a", 0, 0, 0], ["Li", "3b", 0, 0, 0.5], ["Ga", "6c", 0, 0, 0.238], ["H", "6c", 0, 0, 0.3066], ["H", "18f", 0.0148, 0.3782, 0.8851]], "relaxed_in": "r²SCAN", "starting_structure": "a calculated one from the Alexandria database"}, "values": {"r²SCAN_gap_without_the_coupling_eV": 5.53, "r²SCAN_gap_with_the_coupling_eV": 5.53, "valence_top_at": "near k = (0.19, −0.18, 0.33)", "conduction_bottom_at": "zone-boundary point k = (0, 0.5, 1)", "valence_spin_splitting_meV": 0, "valence_spin_splitting_coefficient_α_eV_Å": 0, "conduction_spin_splitting_meV": 0, "conduction_spin_splitting_coefficient_α_eV_Å": 0}, "ground_state": {"method": "r²SCAN", "program": "dft", "energy_above_hull_meV_per_atom": 10, "magnetic_order": "none"}, "notes_on_the_results": {"notes": ["Without the coupling, neither edge is a threefold level that lies clear of the other bands, so no split-off energy is given."]}, "run_times": {"this_property": ["r²SCAN+SOC single point with band energies (12 atoms, 64 k-points, with a search for the band edges over many further k-points): 3 s on 16 vCPUs (AMD EPYC)."]}}